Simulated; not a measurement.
{"formula": "MoOCl4", "space_group": "P-1", "property": "effective masses", "method": {"name": "r²SCAN+rVV10 without spin–orbit coupling or phonons, as the bare bands' conductivity masses, averaged over each edge's carriers at 300 K", "program": "Our DFT code and BoltzTraP2 26.3.1"}, "notes": ["A carrier's mass is the harmonic mean over directions.", "The distance to the next band is the least at one k-point, among the states within 0.1 eV of the edge.", "Coordinates of k are in the reciprocal axes of the conventional cell.", "The remaining notes are on the crystal's structure and ground state.", "Another structure of this formula may hold other molecules, as an isomer does, and then isn't a form of the same compound."], "caution": "The crystal's structure or ground state is in some doubt; see the notes after the results.", "structure": {"cell": {"a": 6.105, "b": 7.2, "c": 6.905, "alpha": 103.86, "beta": 91.25, "gamma": 107.65}, "sites": [["Mo", "2i", 0.0749, 0.2235, 0.273], ["O", "2i", 0.0008, 0.278, 0.5033], ["Cl", "2i", 0.1753, 0.6722, 0.892], ["Cl", "2i", 0.1899, 0.1062, 0.8514], ["Cl", "2i", 0.3411, 0.0682, 0.3186], ["Cl", "2i", 0.366, 0.5072, 0.2682]], "relaxed_in": "r²SCAN+rVV10", "starting_structure": "a calculated one from the Materials Project"}, "values": {"electron_mass_mₑ": 8.0, "electron_masses_by_direction_mₑ": {"at 19° from b": 3.7, "at 21° from the normal to the bc plane": 13, "at 6° from the normal to the ab plane": 34}, "electron_density_of_states_mass_mₑ": 10, "effective_density_of_conduction_states_at_300_K_per_cm3": 8.1e+20, "conduction_bottom_at": "near k = (−0.26, 0.1, 0.03)", "distance_to_the_next_conduction_band_eV": 0.01, "hole_mass_mₑ": 6.7, "hole_masses_by_direction_mₑ": {"at 10° from [1−10]": 4.3, "at 9° from [110]": 6.0, "at 12° from the normal to the ab plane": 22}, "hole_density_of_states_mass_mₑ": 9.4, "effective_density_of_valence_states_at_300_K_per_cm3": 7.3e+20, "valence_top_at": "zone-boundary point k = (0.5, 0, −0.5)", "distance_to_the_next_valence_band_eV": 0.0}, "ground_state": {"method": "r²SCAN+rVV10", "program": "our DFT code", "energy_above_hull_meV_per_atom": 16, "magnetic_order": "none"}, "repeats": [{"of": "a calculation of effective masses", "report": ["Carrier masses, on the structure that our DFT code relaxed, by BoltzTraP2 on VASP's bands in r²SCAN+rVV10 without spin–orbit coupling, whose gap is 1.57 eV. They are averaged over the carriers in all of a band edge's valleys at 300 K, with one relaxation time. Below, k is in the reciprocal axes of the conventional cell.", "Electrons, whose edge lies at a point near k = (−0.26, 0.1, 0.03): 3.70 mₑ at 19° from b, 13.2 at 21° from the normal to the bc plane and 33.9 at 6° from the normal to the ab plane, with a harmonic mean of 8.00. Their density-of-states mass, with all bands and valleys, is 10.1 mₑ. At the edge's own wavevector, the next band lies 0.23 eV higher. Among the states within 0.1 eV of the edge, that vertical distance falls to about 0.01 eV.", "Holes, whose edge lies at the zone-boundary point k = (0.5, 0, −0.5): 4.28 mₑ at 10° from [1−10], 6.01 at 8° from [110] and 22.4 at 12° from the normal to the ab plane, with a harmonic mean of 6.74. Their density-of-states mass, with all bands and valleys, is 9.46 mₑ. At the edge's own wavevector, the next band lies 0.14 eV lower. Among the states within 0.1 eV of the edge, that vertical distance falls to zero.", "Each run chooses its own uniform k-mesh, which here has 210 points, so part of any difference from another run may be the mesh's."], "run_times": {"this_calculation": ["BoltzTraP2, band interpolation and Boltzmann transport (12 atoms, 8 bands, 640 irreducible k-points): 14 s on 4 vCPUs (AMD EPYC)."]}}], "notes_on_the_results": {"notes": ["The remaining notes are on the crystal's structure and ground state.", "The crystal lies 16 meV per atom above another structure of this formula, one from our own calculations in space group I4.", "In our tests on crystals of molecules, so narrow a gap in r²SCAN+rVV10 was typically 25 to 40% narrower than HSE06's."], "on_the_method": {"known_error": "We have no test on crystals of molecules or on bands as narrow as its electrons' and holes', whose masses depend strongly on the functional, and whose real carriers often hop as small polarons."}}, "run_times": {"this_property": ["Our DFT code, r²SCAN+rVV10 single point with band energies, 5 runs (12 atoms, 36 k-points): from 9 s (bands at 106 k-points) to 14 s (bands at 306 k-points) on 16 vCPUs, summing to 59 s.", "Our DFT code, r²SCAN+rVV10 single point with band energies (12 atoms, 36 k-points, bands at 1 k-point): 12 s on 4 vCPUs (Intel Xeon).", "BoltzTraP2, band interpolation and Boltzmann transport (12 atoms, 8 bands, 640 irreducible k-points): 12 s on 4 vCPUs (AMD EPYC).", "Together these used 17 vCPU-minutes."]}}